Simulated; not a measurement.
{"formula": "AgGa2Sn", "space_group": "C2/c", "property": "Mössbauer parameters", "of": {"nucleus": "119Sn"}, "method": {"name": "r²SCAN", "program": "dft", "known_error": "In our tests its isomer shifts missed 27 measured ones by 0.12 mm/s on average, and its splittings were typically a quarter off, and too large for tin(II)."}, "notes": ["The parameters are for atoms at rest. Velocities are for the γ ray of 23.87 keV. The splitting has the sign of eQVzz, for the excited level's tabulated quadrupole moment Q of −132 mb (Stone, IAEA, INDC(NDS)-0833, 2021).", "The isomer shift is against CaSnO₃ or SnO₂, from the density at the nucleus by a straight line that is fitted to the measured shifts of 27 sites. How well it ranks similar crystals hasn't been tested.", "Spin–orbit coupling is left out, which can move the gradients at and beside Sn. In our tests it moved some heavy elements' by next to nothing, and Bi's in Bi₂Se₃ by over half.", "The remaining notes are on the crystal's structure and ground state.", "r²SCAN puts grey tin, the reference for Sn, about 0.1 eV per atom too far below white tin, the metal (against the real difference in Mehl et al., arXiv:2010.07168). So a metal's formation energy can be about 0.1 eV too high for each Sn atom, as our fit to measured intermetallics also finds, with a wide scatter. That changes its energy above the hull only where elemental Sn is a competing phase."], "structure": {"cell": {"a": 6.62, "b": 11.276, "c": 5.484, "beta": 125.67}, "sites": [["Ag", "4e", 0, 0.0123, 0.25], ["Ga", "8f", 0.0744, 0.2092, 0.0346], ["Sn", "4e", 0, 0.4261, 0.25]], "relaxed_in": "r²SCAN", "starting_structure": "a calculated one from the Alexandria database"}, "values": {"sites": {"Sn": {"isomer_shift_mm_per_s": 2.67, "quadrupole_splitting_mm_per_s": -0.71, "Vzz_1e21_V_per_m2": 8.48, "asymmetry": 0.18, "Vzz_axis": "along a"}}}, "ground_state": {"method": "r²SCAN", "program": "dft", "energy_above_hull_meV_per_atom": 130, "magnetic_order": "none"}, "notes_on_the_results": {"notes": ["By Löwdin's projections, Sn's valence shell holds 1.58 s and 2.39 p electrons, of which the p orbital along the axis of Vzz holds 0.77 electrons, and the two across it 0.81 each on average. These counts move charge from anions to cations, so they compare only between sites with like neighbours, and to about 0.03 electron. In our tests an imbalance of under 0.2 electron followed the gradient poorly. In a few test crystals an s electron was worth about +3.6 mm/s of shift, and a p electron −0.4."]}, "run_times": {"this_property": ["r²SCAN single point with electric field gradients, 2 runs (8 atoms): 26 s (1,152 k-points) and 68 s (2,400 k-points) on 16 vCPUs (Intel Xeon).", "r²SCAN single point (8 atoms, 576 k-points): 20 s on 16 vCPUs (Intel Xeon).", "Together these used 30 vCPU-minutes."]}}